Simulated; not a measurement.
{"formula": "AgFe(SeO3)2", "space_group": "Pna2_1", "property": "Bader charges", "method": {"name": "r²SCAN+U (U = 2.5 eV on Fe), with Bader's analysis of the density", "program": "our DFT code", "known_error": "In our tests on over 100 crystals, our DFT code's and VASP's mean charges of an element differed by 0.01 e in the median, and by about 0.3 e at most, in perchlorates, where our DFT code's match a calculation with all the electrons."}, "notes": ["A Bader charge is not an oxidation state: in a salt it's usually smaller, and in an alloy it also counts how the atoms share the space.", "Our own script averages the atoms' charges, and gives any maximum of the density on a bond between two like atoms of a non-metal or metalloid to those atoms.", "The remaining notes are on the crystal's structure and ground state.", "In our tests on oxides, the gap in r²SCAN with a U missed measured ones by 0.5 eV on average, and was about as often too wide as too narrow.", "r²SCAN+U can choose the wrong magnetic order, or give one to a crystal that really has none."], "values": {"mean_charges_e": {"Ag": 0.72, "Fe": 1.99, "Se": 2.07, "O": -1.14}, "mean_basin_volumes_Å3": {"Ag": 18.6, "Fe": 7.6, "Se": 14.1, "O": 14.5}}, "structure": {"cell": {"a": 13.939, "b": 5.279, "c": 7.684}, "sites": [["Ag", "4a", 0.1202, 0.1247, 0], ["Fe", "4a", 0.1263, 0.7949, 0.4857], ["Se", "4a", 0.0276, 0.3071, 0.6689], ["Se", "4a", 0.2218, 0.2763, 0.3058], ["O", "4a", 0.0109, 0.5821, 0.5554], ["O", "4a", 0.037, 0.0953, 0.5004], ["O", "4a", 0.0869, 0.7585, 0.2314], ["O", "4a", 0.164, 0.8396, 0.7403], ["O", "4a", 0.2145, 0.4895, 0.4752], ["O", "4a", 0.2396, 1.0012, 0.4145]], "relaxed_in": "r²SCAN+U (U = 2.5 eV on Fe)", "starting_structure": "a measured one from the Crystallography Open Database"}, "ground_state": {"method": "r²SCAN+U", "program": "our DFT code", "energy_above_hull_meV_per_atom": 0, "magnetic_order": "antiferromagnetic"}, "run_times": {"this_property": ["Our DFT code, r²SCAN+U single point with Bader charges (40 atoms, 72 k-points, spin-polarised): 2.5 min on 16 vCPUs (AMD EPYC)."]}}